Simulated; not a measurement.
{"formula": "TiIrZn", "space_group": "Cmcm", "property": "orbital make-up of the electronic states", "method": {"name": "r²SCAN, with Löwdin's projections of the states", "program": "our DFT code", "known_error": "In our tests on 61 crystals, our DFT code and VASP agreed within 0.05 eV on a centre and 1 point on a share nine times in ten, but another choice of orbitals often changes a share by 10 to 60% of itself, and typically moves a centre by 0.1 eV, or by 0.3 for an early metal's d and 0.7 for a metal's p."}, "notes": ["Our DFT code projects the states on free atoms' orbitals, made orthogonal by Löwdin's method, and our own script averages over energy, so counts and shares are approximate.", "A shell's centre is the mean energy of the middle 80% of its filled states, over all its element's atoms, and its marks are the means around their 10% and 90% points. Its count includes its share of the bonds, so a formally empty shell has one too.", "In our tests against measurement (in arXiv:1505.05245 and arXiv:2007.11150), r²SCAN put the d states of Zn and Cd 1.6 to 3.2 eV too high.", "Energies are from the Fermi level, and states are counted down to −12 eV, or −17 for Ti 3d and Zn 3d. A shell may have gaps between its marks, so its centre is a mean and needn't be a level. Weight in a distant band can pull a mark far out, and the centre too.", "Densities of states are of both spins, and are converged to about 5%, except beside narrow peaks and in dips. Those at the Fermi level are averaged over about 0.1 eV, so beside a steep edge they take in its tail.", "The rest of the states lies in shells that aren't named, such as most elements' outer s, or in no orbital, as between the atoms. Most metals' empty p shells aren't projected on, so their neighbours' counts and shares take in part of that weight.", "These states are calculated without spin–orbit coupling, which would split Ir 5d."], "values": {"filled_shells": {"Ti 3d": {"electrons_per_atom": 2.9, "centre_eV": -2.17, "lower_mark_eV": -4.9, "upper_mark_eV": -0.4}, "Ir 5d": {"electrons_per_atom": 8.2, "centre_eV": -3.1, "lower_mark_eV": -5.1, "upper_mark_eV": -1.6}, "Zn 3d": {"electrons_per_atom": 9.9, "centre_eV": -7.58, "lower_mark_eV": -8.1, "upper_mark_eV": -6.8}}, "states_at_the_fermi_level_per_eV_per_atom": 0.38, "mean_states_per_eV_per_atom_in_ranges_from_the_fermi_level": {"−1.5 to 0 eV": 0.57, "−0.3 to 0 eV": 0.44, "0 to 0.3 eV": 0.4, "0 to 1.5 eV": 0.56}, "shares_at_the_fermi_level_percent": {"Ti 3d": 50, "Ir 5d": 15, "Zn 3d": 1, "the rest": 34}, "states_at_the_fermi_level_per_eV_per_atom_of_its_element": {"Ti 3d": 0.57, "Ir 5d": 0.17, "Zn 3d": 0.01}}, "structure": {"cell": {"a": 4.174, "b": 8.669, "c": 5.001}, "sites": [["Ti", "4c", 0, 0.2841, 0.25], ["Ir", "4c", 0, 0.6058, 0.25], ["Zn", "4a", 0, 0, 0]], "relaxed_in": "r²SCAN", "starting_structure": "a calculated one from the Alexandria database"}, "ground_state": {"method": "r²SCAN", "program": "our DFT code", "energy_above_hull_meV_per_atom": 14, "magnetic_order": "none"}, "notes_on_the_results": {"notes": ["Within 1.5 eV of the Fermi level the density of states, per eV and atom and averaged over about 0.1 eV, is highest (1.05) at the upper end of that range. Within 1.5 eV of the Fermi level it is lowest (0.38) at the Fermi level.", "The remaining notes are on the crystal's structure and ground state.", "The crystal lies 14 meV per atom above another structure of this formula, one from OQMD in space group P-3m1."]}, "run_times": {"this_property": ["Our DFT code, r²SCAN single point with density of states (6 atoms, 700 k-points, 4,212-point k-mesh for the density of states): 19 s on 16 vCPUs (AMD EPYC)."]}}